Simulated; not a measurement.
{"formula": "InSbTe3", "space_group": "Pnma", "property": "vacancy", "of": {"defect": "Sb vacancy", "charge": 0}, "method": {"name": "r²SCAN+rVV10 supercell, relaxed in a fixed cell", "program": "dft", "known_error": "In 25 pure metals the vacancy's energy was 0.3 eV from the measured one on average and up to 1.1 eV off, and five vacancies other than O's in compounds with a gap were 0.2 to 1.1 eV too low; no alloy or metallic compound was checked, and of magnetic compounds only two oxides, whose O vacancies were 0.3 and 0.9 eV too high."}, "notes": ["Only the neutral defect was calculated, though in a crystal with a gap a charged one may cost less.", "The values leave out spin–orbit coupling.", "The remaining notes are on the crystal's structure and ground state.", "Without spin–orbit coupling, a narrow gap in r²SCAN+rVV10 of a compound of Sb, Te, Hg or Tl can be too wide as well as too narrow."], "structure": {"cell": {"a": 10.872, "b": 4.399, "c": 14.585}, "sites": [["In", "4c", 0.1014, 0.25, 0.0734], ["Sb", "4c", 0.0293, 0.25, 0.6233], ["Te", "4c", 0.0568, 0.25, 0.8817], ["Te", "4c", 0.1469, 0.25, 0.4532], ["Te", "4c", 0.2929, 0.25, 0.1949]], "relaxed_in": "r²SCAN+rVV10", "starting_structure": "a guess, made by putting other elements into another crystal's structure, and relaxing or resizing it with learned potentials"}, "values": {"formation_energy_with_its_atom_put_in_its_element_eV": null, "element_as": null, "change_of_net_moment_muB": null}, "ground_state": {"method": "r²SCAN+rVV10", "program": "dft", "energy_above_hull_meV_per_atom": 36, "magnetic_order": "none"}, "notes_on_the_results": {"notes": ["Its energy isn't settled. Of the 45 atoms over 5.1 Å away, it moves 18 by more than the 0.5 Å that is allowed. The largest such move is Te's 1.64 Å, so the supercell may be too small for it, or the crystal unstable. The crystal itself has a lower form, into which the defect lets it relax. With the atom put back, the supercell of 60 atoms relaxes to 6 meV per atom under the crystal, or 0.38 eV in all. There Te has moved furthest, by 0.99 Å, and to within 0.1 Å the space group is Pmn2_1. In a supercell of 60 atoms that repeats every 10.9 Å, the calculation gave 1.23 eV for the vacancy, against rhombohedral Sb (space group R-3m). That is after 0.11 eV was taken off, by an estimate, for electrons or holes that crowd the bands. The vacancy is set against the supercell relaxed without it, which lies 0.38 eV under the undistorted crystal. A lone vacancy's energy in this crystal may be very different, so nothing here counts as a value. A learned potential (PET-OMat) gave DFT its first guess. Nine further starting structures for DFT had a new bond or two between the vacancy's anions, or one anion moved into the empty site. One of the second kind gave the lowest form. Its lead over the other forms may include the crystal's own gain."]}, "run_times": {"this_property": ["The learned potential PET-OMat, relaxations of a supercell with a vacancy (59 atoms, 1 defect position): 80 s on 16 vCPUs (Intel Xeon).", "r²SCAN+rVV10 relaxation in a fixed cell, 19 runs (8 k-points): from 81 s (59 atoms, spin-polarised, 5 steps) to 11 min (59 atoms, 19 steps) on 16 vCPUs, summing to 1.7 h.", "r²SCAN+rVV10 single point, 30 runs: from 33 s (20 atoms, 72 k-points) to 5.1 min (59 atoms, 8 k-points, spin-polarised) on 16 vCPUs, summing to 73 min.", "r²SCAN+rVV10 single point (20 atoms, 24 k-points): 21 s on 4 vCPUs (Intel Xeon).", "Together these used 47 vCPU-hours.", "Its runs, timed or not, include those on the perfect crystal, but not any shared ones behind its element's energy."]}}